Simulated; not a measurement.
{"formula": "NdFe4B4", "space_group": "P4_2/n", "property": "plasma frequency and Fermi velocity", "method": {"name": "r²SCAN", "program": "Our DFT code and BoltzTraP2 26.3.1", "known_error": "In our tests on 28 metals, its plasma frequencies missed the measured ones by 13% in the median and were mostly too high, most of all in the magnets Fe and FeSn, at 1.7 and 2.6 times the measured."}, "notes": ["BoltzTraP2 interpolated the bands from 1566 irreducible k-points. The sums over the Fermi surface are at 300 K, without spin–orbit coupling. The plasma frequency is Drude's, unscreened. All electrons are taken to have one mean free path λ, which isn't calculated. Correlations that make electrons heavier are left out.", "These are the figures of the magnetic order that is given, and can change much with that order.", "The remaining notes are on the crystal's structure and ground state.", "Nd is calculated as trivalent, with its 4f electrons held in the core, so their moment and levels are left out. Its PAW file is pslibrary's, regenerated with an added f projector that was set by agreement with VASP.", "r²SCAN puts the magnetic metals Cr, Fe and Co too low in energy beside many of their compounds, so one that has been made can seem unstable, most of all where that element is among its competing phases.", "r²SCAN can give a metal moments that are too large, or that the real one lacks, and can choose the wrong order."], "values": {"plasma_frequency_eV": 1.15, "rms_fermi_velocity_1e5_m_per_s": 1.2, "resistivity_times_mean_free_path_1e-16_ohm_m2": 48.3, "lowest_plasma_frequency_eV": 1.09, "highest_plasma_frequency_eV": 1.25, "resistivity_times_mean_free_path_along_best_axis_1e-16_ohm_m2": 44.2, "resistivity_times_mean_free_path_along_worst_axis_1e-16_ohm_m2": 50.6}, "structure": {"origin_choice": 2, "cell": {"a": 7.112, "c": 3.865}, "sites": [["Nd", "2a", 0.25, 0.25, 0.25], ["Fe", "8g", 0.1154, 0.6332, 0.1352], ["B", "8g", 0.0508, 0.9175, 0.1392]], "relaxed_in": "r²SCAN", "starting_structure": "a calculated one from the Materials Project"}, "ground_state": {"method": "r²SCAN", "program": "our DFT code", "energy_above_hull_meV_per_atom": 87, "magnetic_order_without_4f_moments": "antiferromagnetic"}, "notes_on_the_results": {"notes": ["The plasma frequency is 1.09 eV in the ab plane and 1.25 along c, with a root mean square of 1.15. On their own k-mesh, these sums have 0.38 states per eV and atom at the Fermi level.", "The resistivity times λ is 50.6 × 10⁻¹⁶ Ω m² in the ab plane and 44.2 along c, with a harmonic mean of 48.3.", "The remaining notes are on the crystal's structure and ground state.", "Such an estimate is often off by about 30 meV per atom. The estimate rests on a structure that a learned potential relaxed, and DFT didn't."]}, "run_times": {"this_property": ["Our DFT code, r²SCAN single point with band energies, 20 runs (36 atoms, 256 k-points, spin-polarised): from 55 s (bands at 32 k-points) to 3.5 min (bands at 261 k-points) on 16 vCPUs (AMD EPYC), summing to 43 min.", "BoltzTraP2, band interpolation and Boltzmann transport, 5 runs (36 atoms, 22 bands): from 5 s (32 irreducible k-points) to 24 s (1,566 irreducible k-points) on 4 vCPUs (AMD EPYC), summing to 46 s.", "Together these used 11 vCPU-hours."]}}